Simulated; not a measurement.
{"formula": "ErFeO3", "space_group": "Pnma", "property": "the electronic and static permittivities, Born charges and optical vibrations at Γ", "method": {"name": "the dielectric response, starting from the crystal as relaxed in HSE06+D3", "program": "our DFT code", "run_in": "HSE06+D3", "as_run": ["Our DFT code calculated the response to a field and the vibrations at Γ by perturbation theory in HSE06+D3, for the relaxed crystal, in its magnetic order. The force constants come from a coarser k-mesh than usual, on which soft polar vibrations come out too soft."], "by_quantity": ["birefringence: HSE06+D3, of the electrons alone, at long wavelengths; in size", "refractive index: HSE06+D3, of the electrons alone, at long wavelengths"], "in_general": "Perturbation theory gives the electronic permittivity and, except in most magnets, the Born charges. Where it can't take the ground state's functional, another stands in. Harmonic vibrations give the ions' part. Against measurements, r²SCAN's electronic permittivity was typically 5% off (HSE06's 2%), at worst 31% high or 66% low, and the top frequency 3%. Across 120 crystals, r²SCAN's static permittivity was typically 4% off below 20, and 21% above. Our DFT code gives the electrons' response and force constants. A repeat uses VASP. Our own scripts take slopes where runs give only forces or Berry phases, impose symmetry and sum rules, find the modes, and apply Gonze and Lee's formulas.", "caveats": ["Our PAW files hold the 4f electrons of Er in the core, as those of a trivalent ion, so its 4f moments and levels are left out unless a method treats that shell by name."]}, "notes": ["Our DFT code calculated the response to a field and the vibrations at Γ by perturbation theory in HSE06+D3, for the relaxed crystal, in its magnetic order. The force constants come from a coarser k-mesh than usual, on which soft polar vibrations come out too soft."], "values": {"electronic_permittivity": 4.96, "static_permittivity": 23.6, "refractive_index": 2.226, "birefringence": 0.056, "lowest_optical_vibration_at_Γ_in_cm⁻¹": 78, "highest_vibration_at_Γ_without_the_longitudinal_shift_in_cm⁻¹": 689, "highest_vibration_at_Γ_with_the_longitudinal_shift_in_cm⁻¹": 689}, "structure": {"cell": {"a": 5.532, "b": 7.515, "c": 5.191}, "sites": [["Er", "4c", 0.0716, 0.25, 0.4793], ["Fe", "4a", 0, 0, 0], ["O", "4c", 0.457, 0.25, 0.6174], ["O", "8d", 0.194, 0.56, 0.6906]], "relaxed_in": "HSE06+D3", "starting_structure": "a measured one from the Crystallography Open Database"}, "notes_on_the_results": {"notes": ["Electronic permittivity ε∞, with the ions held: 5.08 along a, 4.83 along b and 4.95 along c, with a mean of 4.96. Well below the gap and above the vibrations, the mean gives a refractive index of 2.226, and the birefringence is 0.056.", "Born charges in e, as means over directions: Er +3.80, Fe +3.98, O1 −2.60 (principal values −3.17, −2.73 and −1.91), O2 −2.59 (principal values −3.32, −2.33 and −2.12).", "Static permittivity, with the ions free and the cell held: 21.5 along a, 25.8 along b and 23.6 along c, with a mean of 23.6. Of the 18.7 that the ions add to the mean, 3.43 comes from the vibration at 154 cm⁻¹ (kinetic energy 55% O, 27% Er and 18% Fe), 2.62 from that at 331 cm⁻¹ (53% Fe and 46% O) and 2.54 from that at 261 cm⁻¹ (68% Fe and 30% O). The polar vibrations' mean frequency, weighted by what each adds and taken over inverse squares, is 229 cm⁻¹.", "Optical vibrations at Γ, without the longitudinal shift, run from 78 to 689 cm⁻¹, and number 57. The lowest one's kinetic energy is 79% Er and 13% O, and the highest one's 100% O. With the field that a long polar wave brings, the polar vibrations reach 685 cm⁻¹ at most, so the highest frequency is still the 689 of one that isn't polar."]}, "run_times": {"this_calculation": ["Our DFT code, HSE06+D3 DFPT Γ-point phonons with their ground state (20 atoms, 24 k-points, spin-polarised): 36 min on 32 vCPUs (Intel Xeon).", "Our DFT code, HSE06 single point (20 atoms, 24 k-points, spin-polarised): 2.4 min on 16 vCPUs (Intel Xeon).", "Our DFT code, HSE06 DFPT permittivity and Born charges with their ground state (20 atoms, 24 k-points, spin-polarised): 12 min on 32 vCPUs (Intel Xeon).", "Together these used 26 vCPU-hours."]}}